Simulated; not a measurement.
{"formula": "VRhIr4", "space_group": "Cmmm", "property": "plasma frequency and Fermi velocity", "method": {"name": "r²SCAN", "program": "The DFT code and BoltzTraP2 26.3.1", "known_error": "In our tests on 28 metals, its plasma frequencies missed the measured ones by 13% in the median and were mostly too high, most of all in the magnets Fe and FeSn, at 1.7 and 2.6 times the measured."}, "notes": ["BoltzTraP2 interpolated the bands from 2621 irreducible k-points. The sums over the Fermi surface are at 300 K, without spin–orbit coupling. The plasma frequency is Drude's, unscreened. All electrons are taken to have one mean free path λ, which isn't calculated. Correlations that make electrons heavier are left out."], "structure": {"cell": {"a": 3.811, "b": 11.393, "c": 3.834}, "sites": [["V", "2a", 0, 0, 0], ["Rh", "2c", 0.5, 0, 0.5], ["Ir", "4i", 0, 0.3396, 0], ["Ir", "4j", 0, 0.1662, 0.5]], "relaxed_in": "r²SCAN", "starting_structure": "a calculated one from the Alexandria database"}, "values": {"plasma_frequency_eV": 5.72, "rms_fermi_velocity_1e5_m_per_s": 5.23, "resistivity_times_mean_free_path_1e-16_ohm_m2": 8.72, "lowest_plasma_frequency_eV": 4.48, "highest_plasma_frequency_eV": 6.63, "resistivity_times_mean_free_path_along_best_axis_1e-16_ohm_m2": 6.7, "resistivity_times_mean_free_path_along_worst_axis_1e-16_ohm_m2": 12.9}, "ground_state": {"method": "r²SCAN", "program": "dft", "energy_above_hull_meV_per_atom": 48, "magnetic_order": "none"}, "notes_on_the_results": {"notes": ["The plasma frequency is 6.63 eV along c, 5.82 along a and 4.48 along b, with a root mean square of 5.72. On their own k-mesh, these sums have 0.63 states per eV and atom at the Fermi level.", "The resistivity times λ is 6.70 × 10⁻¹⁶ Ω m² along c, 8.52 along a and 12.9 along b, with a harmonic mean of 8.72."]}, "run_times": {"this_property": ["r²SCAN single point with band energies, 5 runs (6 atoms, 540 k-points): from 15 s (bands at 156 k-points) to 24 s (bands at 320 k-points) on 4 vCPUs (AMD EPYC), summing to 98 s.", "r²SCAN single point with band energies, 3 runs (6 atoms, 540 k-points): from 13 s (bands at 1,017 k-points) to 18 s (bands at 1,310 k-points) on 16 vCPUs (AMD EPYC), summing to 49 s.", "BoltzTraP2, band interpolation and Boltzmann transport, 4 runs (6 atoms, 9 bands): from 9 s (156 irreducible k-points) to 44 s (2,621 irreducible k-points) on 4 vCPUs (AMD EPYC), summing to 77 s.", "Together these used 25 vCPU-minutes."]}}